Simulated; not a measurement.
{"step": "SiClI* → SiCl* + I*", "face": "Ti₅Si₃(0001)", "about": "Part of a network of reactions for the thermal atomic layer deposition of Ti5Si3 on itself. The slab was cut from the crystal at rev-vdW-DF2's lattice (a = 7.444, c = 5.105 Å), and is 7.7 Å thick, with its lowest 53% of atoms held and Si and Ti outermost. In rev-vdW-DF2 it had the lowest surface energy of 13 endings of 3 low-index faces that aren't polar, each in its smallest cell, at chemical potentials midway between those of the film's equilibria with its two neighbouring solids. It's a magnet in rev-vdW-DF2, with up to 0.3 μB on an atom, and the learned potentials that proposed its structures take no spin. In rev-vdW-DF2's tests of this slab with Cl, CO and an adatom, a finer k-mesh than the energies' moved an energy of adsorption by up to 0.005 eV (0.2%), and more held layers by 0.08 eV (3.8%), where the percentages are of those energies' mean size. The moments lie in the slab's held underside, and the calculated crystal has none. They vary by a few μB a cell with the method and the k-mesh, at little cost in energy. r²SCAN+rVV10 would make the clean slab a stronger magnet, and 10 meV an atom lower than without spin, but that state isn't used.", "method": "Plane-wave PAW DFT in our DFT code. rev-vdW-DF2 made the structures and vibrations, from starts that learned potentials proposed, and r²SCAN+rVV10, optB88-vdW and RPBE are single points on those structures. optB88-vdW is close kin to rev-vdW-DF2, so their agreement shows little, and RPBE has no dispersion, so it binds large fragments too weakly. A star marks what is adsorbed. Each fragment is alone in its cell on a clean face, where a film that grows is crowded and rough. Energies are electronic, with no zero-point energy unless they say so. The slab is Ti54Si36, with its lowest 48 atoms held, in a cell of 1.44 nm² by 22.5 Å, with a dipole correction. Its k-mesh is 2×2 shifted for structures and 3×3 shifted for energies, which are extrapolated from a Gaussian smearing of 0.2 eV. Each energy had a search for lower electronic states. rev-vdW-DF2's also tested for a magnet, and the other methods have spin only where it found one. Wavenumbers are with the slab held still, so by the reduced mass the stretch of a bond to one of its atoms is too low, by up to about half where that atom is much the lighter. Reactants and products are each at their lowest found, and apart, from runs that aren't among those timed here. Atoms count as bonded within 1.22 times the sum of their covalent radii plus 0.1 Å, and hollows of different stacking aren't told apart.", "search": "The learned potential PET-MAD began 18 scans and 40 guesses with the bonds half made, and refined the lowest, which it also tried at 24 other places. Another learned potential climbed from 32 copies of the lowest tops. DFT tried 2 of the lowest paths, and a lower one may exist. Moves between sites and conformers are taken to be faster than the step. One calculator jumped between all these structures, which is the likely cause of any warning on its trajectory's energy.", "known_errors": ["Against 15 barriers of small molecules on Ru, Rh, Ir and NiAl, derived from measurements (three are those of functionals that match molecular beams, one of them RPBE), the mean absolute error was 0.41 eV (46% of the mean size) in rev-vdW-DF2, 0.50 (55%) in r²SCAN+rVV10, 0.35 (39%) in optB88-vdW and 0.16 (18%) in RPBE. On average rev-vdW-DF2 put the 7 from the gas 0.56 eV (77%) too low, the 5 splittings on the surface 0.29 eV (31%) too low and the 3 recombinations 0.28 eV (22%) too high. In rev-vdW-DF2, 29 differences between them of over 0.2 eV (0.87 on average) were 58% off, and 86% had the right sign. So rev-vdW-DF2 missed our pass mark (0.2 eV and 25%, with differences under 50% off and 85% right in sign). RPBE met it. Trends between faces are barely tested. No measured case had a halogen, a precursor or a large ligand, or was on Mo or a silicide.", "A random 162 steps were searched again on PET-MAD alone, about three times as hard and from another seed. In rev-vdW-DF2 its top was over 0.1 eV lower (about 14% of a typical barrier) in 24, and that much higher in 11. Only 10 of the lower ones were converged saddles that lead to the products, and those were at most 0.5 eV lower.", "As a test of the program alone, VASP made r²SCAN+rVV10 single points on the same structures for 1099 steps of smaller fragments without spin. Its barriers differed from our DFT code's by a mean 0.004 eV (0.6% of their mean size), and by at most 0.03."], "outcome": "The top is a saddle that was converged on DFT's forces, with a negative curvature along its mode. DFT relaxations from its two sides gave the structures before and after it. Those could stop at 0.05 eV/Å, so either may be a shelf and no true minimum.", "top_above_the_reactants_eV": {"rev-vdW-DF2": 0.99, "r²SCAN+rVV10": 1.12, "optB88-vdW": 0.96, "RPBE": 1.06, "range": "0.16 eV, 15% of their mean size (0.16 eV without RPBE)"}, "reaction_energy_eV": {"rev-vdW-DF2": -0.87, "r²SCAN+rVV10": -0.9, "optB88-vdW": -0.83, "RPBE": -0.71, "range": "0.19 eV, 23% of their mean size (0.07 eV without RPBE)", "signs": "agree"}, "rates": {"about": "By transition-state theory, at kT/h over the highest in free energy of the top and the two sides, with no tunnelling, diffusion or count of equivalent paths. Where two fragments meet, a constant is per site, and is to be multiplied by both coverages. The adsorbate's atoms vibrate harmonically on a rigid slab, with imaginary modes and those under 50 cm⁻¹ raised to that, which understates the entropy of what is loosely bound.", "°C": [200, 300, 400], "forward": {"rev-vdW-DF2_zero_point_change_to_the_top_eV": -0.02, "rev-vdW-DF2_prefactor_over_the_top_at_300_°C_per_s": "4.8e+12", "log10_rate_constant_per_s": {"rev-vdW-DF2": [2.3, 4.2, 5.4], "r²SCAN+rVV10": [0.9, 3.0, 4.5], "optB88-vdW": [2.6, 4.4, 5.6], "RPBE": [1.6, 3.5, 4.9], "range": [1.7, 1.4, 1.1], "range_without_RPBE": [1.7, 1.4, 1.1]}}, "backward": {"rev-vdW-DF2_zero_point_change_to_the_top_eV": -0.01, "rev-vdW-DF2_prefactor_over_the_top_at_300_°C_per_s": "2.7e+12", "log10_rate_constant_per_s": {"rev-vdW-DF2": [-7.2, -3.8, -1.4], "r²SCAN+rVV10": [-9.0, -5.2, -2.6], "optB88-vdW": [-6.6, -3.3, -0.9], "RPBE": [-6.2, -3.0, -0.7], "range": [2.8, 2.2, 1.9], "range_without_RPBE": [2.4, 1.9, 1.7]}}}, "in_rev-vdW-DF2": {"apart": {"SiClI*": "Cl to 1 Ti; Si to 3 Ti; I to 1 Ti", "I*": "I to 3 Ti", "SiCl*": "Si to 1 Si and 3 Ti; Cl to 1 Ti"}, "along_the_path": {"before": {"eV_against_the_top_on_the_structures_mesh": -0.95, "parting_Si2–I3_Å": 2.62, "bonded": "Cl to 1 Ti; Si to 3 Ti; I to 1 Ti"}, "top": {"eV_against_the_top_on_the_structures_mesh": 0.0, "parting_Si2–I3_Å": 3.35, "bonded": "Cl to 1 Ti; Si to 1 Si and 2 Ti; I to 1 Ti"}, "after": {"eV_against_the_top_on_the_structures_mesh": -1.27, "parting_Si2–I3_Å": 4.39, "bonded": "Cl to 1 Ti; Si to 3 Si and 2 Ti; I to 3 Ti"}}, "at_the_top": {"bonds_to_the_slab_Å": {"Cl1–Ti(s)": [2.44], "Si2–Si(s)": [2.42], "Si2–Ti(s)": [2.63, 2.86], "I3–Ti(s)": [2.7]}, "own_bonds_Å": {"Cl1–Si2": 2.24}, "bader_charge_e": -0.91, "bader_charges_e": {"Cl1": -0.7, "Si2": 0.22, "I3": -0.44}, "work_function_eV": {"clean": 4.54, "with_it": 4.76}, "d_band_centre_of_the_bonded_atoms_when_clean_eV": 0.95, "moment_of_the_cell_μB": {"clean": 2.07, "with_it": 1.36}, "largest_move_of_a_slab_atom_Å": 0.27, "wavenumbers_cm-1": "42i 36 75 96 113 120 191 231 341", "structure_Å": "Cl1 0.00 0.00 2.38; Si2 -1.56 1.54 1.92; I3 1.02 3.59 2.52; Ti(s) 0.12 0.30 -0.04; Ti(s) -1.35 3.11 -0.18; Si(s) -2.43 0.68 -0.17; Ti(s) 1.80 3.18 -0.03"}}, "notes": ["Past the top further bonds part, to give Cl* + I* + Si*, so the path doesn't end at the equation's products, and any backward rate follows only from detailed balance."], "doubts": ["Some of these results are doubtful; see the notes after them."], "notes_on_the_results": {"doubts": ["SiClI* has no spin in r²SCAN+rVV10, which would make the slab a stronger magnet. Its energy includes rev-vdW-DF2's change with spin less the clean slab's, of -0.01 eV.", "SiClI* had the program's warning on its electronic state: unconfirmed state.", "I* has no spin in r²SCAN+rVV10, which would make the slab a stronger magnet. Its energy includes rev-vdW-DF2's change with spin less the clean slab's, of -0.03 eV.", "I* had the program's warning on its electronic state: unconfirmed state.", "SiCl* has no spin in r²SCAN+rVV10, which would make the slab a stronger magnet. Its energy includes rev-vdW-DF2's change with spin less the clean slab's, of -0.01 eV.", "SiCl* had the program's warning on its electronic state: unconfirmed state.", "The top has no spin in r²SCAN+rVV10, which would make the slab a stronger magnet. Its energy includes rev-vdW-DF2's change with spin less the clean slab's, of -0.01 eV.", "The top had the program's warning on its electronic state: unconfirmed state."]}, "run_times": ["a search for a fragment's poses with the learned potential PET-MAD (93 atoms): 595 s on 16 vCPUs (Intel Xeon).", "a search for a step's saddles with the learned potential PET-MAD (93 atoms): 885 s on 16 vCPUs (AMD EPYC).", "rev-vdW-DF2 search for a saddle and its ends in our DFT code, with the learned potential PET-MAD choosing the steps, 2 runs (93 atoms): 2,826 to 2,835 s each on 16 vCPUs (Intel Xeon).", "rev-vdW-DF2 relaxation of a slab in our DFT code (90 atoms): 360 s on 16 vCPUs (AMD EPYC).", "rev-vdW-DF2 single point on a slab in our DFT code, with a search for lower electronic states, 5 runs (90 to 93 atoms): 74 to 3,253 s each on 16 vCPUs (AMD EPYC, Intel Xeon).", "r²SCAN+rVV10 single point on a slab in our DFT code, with a search for lower electronic states, 2 runs (90 to 93 atoms): 187 to 337 s each on 16 vCPUs (AMD EPYC, Intel Xeon).", "optB88-vdW single point on a slab in our DFT code, with a search for lower electronic states, 2 runs (90 to 93 atoms): 803 to 1,603 s each on 16 vCPUs (AMD EPYC, Intel Xeon).", "RPBE single point on a slab in our DFT code, with a search for lower electronic states, 2 runs (90 to 93 atoms): 799 to 1,380 s each on 16 vCPUs (AMD EPYC).", "searches for saddles and their ends with a learned potential, and not DFT (93 atoms): 13 s on one shared H100.", "rev-vdW-DF2 force constants of an adsorbate by finite differences in our DFT code (93 atoms): 767 s on 16 vCPUs (Intel Xeon)."]}